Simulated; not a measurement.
{"series": "Core levels of the products of the adsorption of the hydrides of Si, P, S and Cl on bare Si(111), with adatoms and rest atoms (2×2)", "what_changes": "the element", "about": "These values are gathered from the members' own records, and the series may have further members that aren't given here. A pair of members is compared in the methods that have both. The methods disagree on it if two put it in opposite orders, each by more than any stated margin, and it's otherwise too close to tell if one is within that margin. Signs are counted likewise. A percentage is null where the mean size is within the margin. Agreement between methods doesn't show that they're right.", "quantities": [{"quantity": "shift of the named atom's line from the free molecule's, in eV", "methods_and_checks": ["Plane-wave PAW DFT in VASP 6.6.1, as the difference of total energies with and without a core hole, corrected on a surface for the hole's periodic images. Each functional takes the same structure, which r²SCAN+rVV10 in our DFT code relaxed, mostly from a learned potential's proposal. Each element's binding energies are tied to one measured line, so the functionals' agreement on their size shows little, and it's their changes between members that test them. The runs have a frozen core, and on our test molecules r²SCAN's 2p shifts of Al, Si, P and S were on average 6 to 7% larger than all-electron PySCF's, by up to 0.6 eV, and some metals' were off by as large a share or more. A small shift whose initial- and final-state parts nearly cancel can be off by a larger one. A member with unlike atoms of an element gives the sort that its note names. Unless the quantity names an element, that atom can be of another element from one member to the next, as the one that binds comes first. Outside metals each face has its own zero, its vacuum level, so a change of binding energy between faces includes that of their potentials, and spectra wouldn't show it as it stands. Members can differ in their site and coverage, and their own records have the known errors."], "members": [{"member": "H2S", "note": "2p3/2 of S in SH, bonded to H, and to Si of the surface; counted from free H2S's S bonded to 2 H; its sort is unchecked against measurements", "r²SCAN": -2.97, "HSE06": -3.02, "PBEsol": -2.98}, {"member": "HCl", "note": "2p3/2 of Cl, bonded to Si of the surface; counted from free HCl's Cl bonded to H", "r²SCAN": -3.62, "HSE06": -3.68, "PBEsol": -3.64}], "agreement": {"margin": 0.1, "all methods": {"on_each_member's_sign": {"agree": 2, "disagree": 0}, "on_each_pair's_order": {"agree": 1, "disagree": 0}}, "HSE06 against r²SCAN": {"on_each_member's_sign": {"agree": 2, "disagree": 0}, "on_each_pair's_order": {"agree": 1, "disagree": 0}, "mean_difference": -0.055, "mean_absolute_difference_as_percent_of_the_mean_size": 1.7, "mean_absolute_difference_in_changes_between_members_as_percent_of_their_mean_size": 1.5}, "PBEsol against r²SCAN": {"on_each_member's_sign": {"agree": 2, "disagree": 0}, "on_each_pair's_order": {"agree": 1, "disagree": 0}, "mean_difference": -0.015, "mean_absolute_difference_as_percent_of_the_mean_size": 0.5, "mean_absolute_difference_in_changes_between_members_as_percent_of_their_mean_size": 1.5}}}, {"quantity": "shift from the substrate's own line, of a surface atom that the species has changed, in eV", "methods_and_checks": ["Plane-wave PAW DFT in VASP 6.6.1, as the difference of total energies with and without a core hole, corrected on a surface for the hole's periodic images. Each functional takes the same structure, which r²SCAN+rVV10 in our DFT code relaxed, mostly from a learned potential's proposal. Each element's binding energies are tied to one measured line, so the functionals' agreement on their size shows little, and it's their changes between members that test them. The runs have a frozen core, and on our test molecules r²SCAN's 2p shifts of Al, Si, P and S were on average 6 to 7% larger than all-electron PySCF's, by up to 0.6 eV, and some metals' were off by as large a share or more. A small shift whose initial- and final-state parts nearly cancel can be off by a larger one. A member with unlike atoms of an element gives the sort that its note names. Unless the quantity names an element, that atom can be of another element from one member to the next, as the one that binds comes first. Outside metals each face has its own zero, its vacuum level, so a change of binding energy between faces includes that of their potentials, and spectra wouldn't show it as it stands. Members can differ in their site and coverage, and their own records have the known errors."], "members": [{"member": "H2S", "note": "2p3/2 of surface Si bonded to 3 Si, and to S of the species; its sort is unchecked against measurements", "r²SCAN": 0.78, "HSE06": 0.8, "PBEsol": 0.69}, {"member": "HCl", "note": "2p3/2 of surface Si bonded to 3 Si, and to Cl of the species", "r²SCAN": 1.02, "HSE06": 1.05, "PBEsol": 0.91}], "agreement": {"margin": 0.1, "all methods": {"on_each_member's_sign": {"agree": 2, "disagree": 0}, "on_each_pair's_order": {"agree": 1, "disagree": 0}}, "HSE06 against r²SCAN": {"on_each_member's_sign": {"agree": 2, "disagree": 0}, "on_each_pair's_order": {"agree": 1, "disagree": 0}, "mean_difference": 0.025, "mean_absolute_difference_as_percent_of_the_mean_size": 2.8, "mean_absolute_difference_in_changes_between_members_as_percent_of_their_mean_size": 4.2}, "PBEsol against r²SCAN": {"on_each_member's_sign": {"agree": 2, "disagree": 0}, "on_each_pair's_order": {"agree": 1, "disagree": 0}, "mean_difference": -0.1, "mean_absolute_difference_as_percent_of_the_mean_size": 11.1, "mean_absolute_difference_in_changes_between_members_as_percent_of_their_mean_size": 8.3}}}]}